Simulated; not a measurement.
{"material": "amorphous SiO₂/largely crystalline HfO₂ with an oxide layer of 75% Mo and 25% Sc", "family": "dipole layers between amorphous silica and largely crystalline hafnia", "design": {"dopant": "Sc", "codopant": "Mo", "share": 75}, "added_cations_1e14_per_cm2": {"Mo": 5.44, "Sc": 1.81}, "method": "Learned potentials made this structure. NEP89 quenched the two films, and PET-MAD relaxed them, and then, with every mass set to 25 u, melted the middle of the stack at 5000 K, held it at 3200 K for 4.5 ps, cooled it to 1400 K in 9 ps and then to 100 K, and relaxed it. r²SCAN at 500 eV (PAW, Γ point, dipole correction) then relaxed it for up to 12 steps, towards 0.12 eV/Å. Atoms tagged 0 stayed where the potentials put them, and those tagged 2 moved as one body. The undoped stacks' and crystalline oxides' values were calculated beforehand in the DFT code, with the same PAW files. A threshold shift is the vacuum step of a blank, which is the same stack with a layer of HfO₂, less this stack's.", "check_against_measurements": "This method missed its check: for six elements, differences between mean shifts were 0.32 V off, where 0.25 was allowed and predicting no change gives 0.44. That supports a large change's direction, and not its size. The other quantities are unchecked. No measured shift was compared for Mo. Measured with Sc alone, in other stacks: −0.05 V for a whole film of its oxide, with fixed charge taken out (Adachi et al., ECS Transactions 11(4), 157, 2007).", "limits": "There is no silicon channel, gate metal or fixed charge, and the layer was put at the interface by hand. The potentials have no explicit long-range electrostatics. PET-MAD's energies favour large dipoles more than r²SCAN's do, so it probably exaggerates differences between layers. The slab's free faces can set its gap. The melt's height is fixed by an assumed volume for each oxide, which the added thickness mostly repeats.", "note": "This is one small glass. Its step scatters from glass to glass by 0.6 to 1.2 V, depending on the layer, so only the mean of many is a prediction. A state's shares are as the DFT code divides it among the atoms, and another division would give other shares.", "zero_of_the_shifts": "The blank only adds HfO₂ to HfO₂, which should shift nothing, yet its vacuum step lies 0.26 ± 0.05 V from that of the stack with no layer, for an unknown cause. So the zero of these shifts is unsure by about that much, and those from the blank were mostly more negative than the measured ones. This layer's mean shift is negative from the blank and positive from the stack with no layer, so the calculation doesn't show which way it moves a threshold.", "threshold_shift_of_all_cells_V": {"mean": -0.142, "standard_error": 0.07, "cells": 127, "mean_from_the_stack_with_no_layer": 0.121}, "r2SCAN": {"vacuum_step_hafnia_less_silica_eV": -1.277, "slab_gap_eV": 2.668, "highest_filled_state_shares": {"O": 0.95, "Si": 0.0, "Hf": 0.04, "Mo": 0.0, "Sc": 0.0}, "lowest_empty_state_shares": {"O": 0.39, "Si": 0.0, "Hf": 0.03, "Mo": 0.57, "Sc": 0.0}, "threshold_shift_V": 0.278, "largest_force_left_eV_per_angstrom": 0.056, "dopants": {"Mo": {"effective_coordination_number": 3.8, "oxygen_bond_angstrom": 1.774, "share_of_its_oxygens_on_Si": 0.04, "share_of_its_oxygens_on_Hf": 0.57}, "Sc": {"effective_coordination_number": 5.32, "oxygen_bond_angstrom": 2.089, "share_of_its_oxygens_on_Si": 0.0, "share_of_its_oxygens_on_Hf": 0.64}}, "Si_O_Si_bridges": 48, "oxygens_on_one_Si": 1, "O_O_bonds": 0}, "structure_from_the_learned_potentials": {"cell_angstrom": [10.5, 10.5, 31.0], "elements": "O O Si Si Si Si O Si O O O Si O O O O O O O O Si Si Si Si O O O O O O O Si O O O O O O Si O Si O O O Si Si Si Si O O Si Si Si O O O Si O O O O O O Si Si Si O O O O O O Hf O O O Hf O Hf O O Hf Hf O Hf O O O O Hf O Hf Hf O O O O O O O O O O O O O O O O Hf O O Hf Hf O Hf O O O O Hf Hf Hf O Hf Hf Hf Hf O O O O O O Hf O O O O Hf Hf O O Hf Mo O O O O O Sc O O O Mo Sc O O O Mo O O O Mo O Mo O O O O O O Mo", "tags": "01000011111001110101001001000010001001101101101111101111101100010011000011211122222122212221112211222121211111121222211212121221121122211211212111111111111111111111111111111", "positions_angstrom": [[1.488, 1.186, 7.279], [3.634, 1.51, 10.143], [5.208, 3.607, 6.623], [2.001, 6.512, 8.844], [0.108, 1.765, 7.973], [2.524, 10.424, 7.053], [0.243, 3.787, 11.384], [8.097, 1.068, 12.175], [3.546, 3.35, 12.025], [3.969, 0.696, 12.598], [7.078, 2.31, 12.487], [10.142, 4.735, 8.273], [2.964, 9.984, 8.572], [9.661, 8.956, 10.728], [4.772, 9.692, 10.593], [7.943, 10.274, 13.163], [0.076, 7.246, 5.479], [8.822, 7.709, 12.906], [6.92, 10.474, 6.492], [5.661, 9.195, 13.133], [5.449, 0.636, 6.825], [6.545, 5.991, 6.765], [4.195, 4.825, 11.872], [3.738, 6.014, 6.488], [5.057, 3.62, 8.239], [6.588, 3.796, 10.306], [7.717, 6.801, 6.009], [5.443, 2.107, 6.146], [2.614, 6.814, 5.655], [1.752, 9.341, 6.121], [2.303, 7.19, 10.255], [5.653, 4.68, 9.303], [9.348, 0.839, 7.464], [1.266, 7.563, 7.848], [7.19, 8.552, 11.231], [9.539, 5.99, 7.453], [3.376, 6.123, 8.073], [3.275, 8.601, 12.345], [9.519, 4.783, 11.01], [9.103, 8.836, 6.594], [4.428, 9.687, 12.18], [0.182, 1.745, 9.613], [10.342, 3.314, 7.493], [9.612, 1.605, 12.162], [6.887, 3.827, 11.903], [9.23, 7.217, 6.409], [3.214, 1.817, 11.676], [7.357, 8.735, 12.883], [4.512, 5.24, 10.322], [9.114, 4.413, 9.485], [0.279, 2.166, 11.195], [4.172, 0.146, 9.45], [2.432, 7.327, 11.863], [8.3, 4.611, 12.068], [9.933, 6.327, 10.952], [0.958, 7.734, 12.403], [9.988, 7.722, 11.751], [7.96, 9.428, 8.689], [1.634, 1.59, 11.832], [7.847, 0.512, 10.672], [6.523, 4.466, 6.197], [3.907, 4.44, 6.06], [3.986, 0.092, 6.306], [8.153, 9.467, 10.275], [1.427, 7.761, 6.231], [8.323, 10.082, 7.262], [5.668, 4.667, 12.606], [3.159, 5.96, 12.398], [5.176, 6.732, 6.298], [1.083, 5.178, 8.884], [6.45, 5.825, 8.415], [5.37, 0.556, 8.445], [7.064, 3.471, 21.47], [6.099, 5.239, 21.902], [7.55, 4.367, 23.698], [5.691, 7.614, 16.82], [7.592, 9.78, 21.353], [5.969, 7.307, 19.693], [7.551, 8.148, 25.077], [0.556, 6.901, 23.496], [4.051, 4.373, 23.708], [5.801, 5.483, 23.982], [4.049, 8.151, 25.083], [1.903, 5.564, 21.869], [5.801, 0.239, 23.99], [0.551, 4.372, 23.708], [9.3, 1.602, 25.47], [3.671, 3.459, 21.163], [2.3, 1.607, 25.477], [4.051, 2.903, 25.101], [5.801, 1.604, 25.468], [4.405, 7.871, 21.159], [1.422, 2.448, 18.54], [5.927, 0.492, 21.911], [2.301, 9.299, 25.514], [2.301, 4.051, 25.521], [2.165, 0.611, 21.822], [4.112, 9.743, 20.483], [9.297, 4.047, 25.519], [0.554, 9.626, 23.698], [4.043, 1.654, 23.514], [0.43, 8.667, 19.85], [2.299, 6.856, 25.461], [10.081, 9.61, 17.586], [7.549, 1.649, 23.512], [6.21, 8.282, 21.897], [8.678, 7.398, 16.873], [7.435, 9.687, 19.425], [9.626, 8.962, 14.953], [7.483, 6.693, 21.147], [0.565, 0.903, 19.651], [4.039, 6.902, 23.497], [9.691, 4.508, 20.022], [0.553, 8.149, 25.082], [5.803, 9.295, 25.509], [2.301, 0.245, 23.995], [7.551, 9.622, 23.691], [3.031, 1.446, 19.513], [8.542, 6.963, 19.309], [4.049, 9.626, 23.698], [2.034, 9.876, 20.052], [0.551, 2.902, 25.102], [7.165, 8.095, 18.265], [9.302, 6.852, 25.449], [0.193, 1.707, 21.456], [9.301, 5.483, 23.981], [2.3, 5.489, 23.986], [4.147, 1.28, 21.195], [5.862, 2.367, 20.178], [5.804, 4.049, 25.52], [0.221, 6.096, 14.464], [2.305, 8.225, 21.392], [5.799, 6.855, 25.448], [0.552, 1.654, 23.515], [7.551, 2.9, 25.098], [0.965, 3.398, 20.576], [9.334, 5.673, 21.812], [9.3, 9.292, 25.507], [4.564, 9.941, 15.605], [0.385, 7.298, 21.384], [9.302, 0.239, 23.991], [4.168, 7.37, 14.656], [7.549, 6.896, 23.494], [8.849, 6.748, 15.008], [1.264, 5.341, 15.749], [7.647, 4.628, 20.021], [7.362, 9.689, 16.61], [9.033, 2.957, 21.333], [7.056, 7.816, 14.346], [9.265, 0.347, 21.885], [9.062, 3.252, 16.492], [0.628, 3.709, 16.154], [9.302, 1.292, 15.829], [2.693, 9.445, 18.087], [5.752, 2.364, 18.214], [10.278, 7.549, 18.289], [1.96, 9.736, 15.503], [9.986, 3.345, 18.382], [8.903, 8.196, 21.591], [2.714, 4.739, 20.433], [2.871, 5.17, 15.284], [7.357, 2.522, 17.484], [4.906, 3.742, 17.758], [5.381, 8.34, 15.237], [8.496, 4.9, 15.548], [9.081, 10.046, 16.206], [3.765, 6.131, 20.158], [4.9, 0.984, 17.556], [0.514, 6.046, 19.755], [2.205, 1.519, 16.878], [1.06, 6.511, 17.094], [2.414, 4.206, 18.707], [2.994, 10.422, 16.63]]}, "structure_after_r2SCAN": {"cell_angstrom": [10.5, 10.5, 31.0], "elements": "O O Si Si Si Si O Si O O O Si O O O O O O O O Si Si Si Si O O O O O O O Si O O O O O O Si O Si O O O Si Si Si Si O O Si Si Si O O O Si O O O O O O Si Si Si O O O O O O Hf O O O Hf O Hf O O Hf Hf O Hf O O O O Hf O Hf Hf O O O O O O O O O O O O O O O O Hf O O Hf Hf O Hf O O O O Hf Hf Hf O Hf Hf Hf Hf O O O O O O Hf O O O O Hf Hf O O Hf Mo O O O O O Sc O O O Mo Sc O O O Mo O O O Mo O Mo O O O O O O Mo", "tags": "01000011111001110101001001000010001001101101101111101111101100010011000011211122222122212221112211222121211111121222211212121221121122211211212111111111111111111111111111111", "positions_angstrom": [[1.488, 1.186, 7.279], [3.63, 1.507, 10.147], [5.208, 3.607, 6.623], [2.001, 6.512, 8.844], [0.108, 1.765, 7.973], [2.524, 10.424, 7.053], [0.28, 3.888, 11.364], [8.09, 1.182, 12.114], [3.592, 3.342, 12.042], [3.928, 0.688, 12.604], [7.034, 2.372, 12.448], [10.142, 4.735, 8.273], [2.964, 9.984, 8.572], [9.69, 9.036, 10.716], [4.784, 9.704, 10.602], [7.963, 10.454, 13.157], [0.076, 7.246, 5.479], [8.936, 7.926, 13.002], [6.92, 10.474, 6.492], [5.702, 9.318, 13.167], [5.449, 0.636, 6.825], [6.545, 5.991, 6.765], [4.199, 4.831, 11.87], [3.738, 6.014, 6.488], [5.057, 3.62, 8.239], [6.612, 3.836, 10.3], [7.717, 6.801, 6.009], [5.443, 2.107, 6.146], [2.614, 6.814, 5.655], [1.752, 9.341, 6.121], [2.323, 7.184, 10.252], [5.653, 4.68, 9.303], [9.348, 0.839, 7.464], [1.266, 7.563, 7.848], [7.247, 8.628, 11.308], [9.539, 5.99, 7.453], [3.376, 6.123, 8.073], [3.368, 8.544, 12.362], [9.519, 4.853, 11.017], [9.103, 8.836, 6.594], [4.448, 9.701, 12.192], [0.195, 1.792, 9.607], [10.342, 3.314, 7.493], [9.588, 1.748, 12.1], [6.89, 3.894, 11.894], [9.23, 7.217, 6.409], [3.213, 1.824, 11.678], [7.42, 8.91, 12.956], [4.499, 5.228, 10.315], [9.116, 4.46, 9.498], [0.296, 2.264, 11.171], [4.172, 0.146, 9.45], [2.465, 7.326, 11.859], [8.314, 4.642, 12.08], [9.863, 6.415, 10.994], [0.999, 7.782, 12.368], [10.013, 7.822, 11.762], [7.96, 9.428, 8.689], [1.625, 1.659, 11.829], [7.852, 0.573, 10.63], [6.523, 4.466, 6.197], [3.907, 4.44, 6.06], [3.986, 0.092, 6.306], [8.167, 9.518, 10.278], [1.427, 7.761, 6.231], [8.323, 10.082, 7.262], [5.675, 4.733, 12.594], [3.145, 5.943, 12.41], [5.176, 6.732, 6.298], [1.083, 5.178, 8.884], [6.45, 5.825, 8.415], [5.37, 0.556, 8.445], [7.262, 4.298, 21.593], [6.31, 6.083, 22.04], [7.759, 5.252, 23.823], [6.04, 8.233, 16.979], [7.821, 10.62, 21.474], [6.276, 8.077, 19.832], [7.76, 9.033, 25.202], [0.764, 7.787, 23.621], [4.259, 5.258, 23.833], [6.01, 6.369, 24.106], [4.258, 9.036, 25.208], [2.134, 6.436, 22.011], [6.01, 1.125, 24.115], [0.759, 5.257, 23.832], [9.509, 2.487, 25.595], [3.858, 4.35, 21.26], [2.508, 2.492, 25.602], [4.259, 3.788, 25.226], [6.01, 2.489, 25.592], [4.602, 8.714, 21.312], [1.641, 3.289, 18.616], [6.154, 1.395, 22.018], [2.51, 10.184, 25.639], [2.509, 4.937, 25.645], [2.371, 1.482, 21.937], [4.324, 10.591, 20.631], [9.506, 4.933, 25.644], [0.762, 10.511, 23.822], [4.252, 2.539, 23.639], [0.684, 9.45, 19.949], [2.508, 7.742, 25.586], [10.56, 10.242, 17.57], [7.758, 2.535, 23.637], [6.416, 9.146, 22.003], [9.068, 8.025, 17.014], [7.719, 10.41, 19.555], [9.829, 9.575, 14.958], [7.708, 7.526, 21.297], [0.807, 1.731, 19.762], [4.247, 7.787, 23.622], [9.888, 5.349, 20.16], [0.761, 9.034, 25.207], [6.011, 10.18, 25.634], [2.509, 1.13, 24.12], [7.759, 10.507, 23.816], [3.278, 2.302, 19.618], [8.899, 7.692, 19.478], [4.258, 10.512, 23.822], [2.257, 10.711, 20.16], [0.759, 3.788, 25.227], [7.51, 8.793, 18.412], [9.51, 7.737, 25.574], [0.416, 2.559, 21.562], [9.509, 6.368, 24.106], [2.509, 6.374, 24.111], [4.346, 2.146, 21.312], [6.058, 3.223, 20.24], [6.012, 4.934, 25.645], [0.53, 6.656, 14.769], [2.518, 9.093, 21.551], [6.008, 7.74, 25.573], [0.761, 2.539, 23.64], [7.759, 3.786, 25.223], [1.179, 4.245, 20.689], [9.578, 6.524, 21.942], [9.508, 10.178, 25.632], [4.973, 10.542, 15.756], [0.61, 8.124, 21.511], [9.511, 1.124, 24.115], [4.17, 8.007, 15.047], [7.758, 7.781, 23.618], [9.116, 7.31, 15.179], [1.632, 5.966, 16.027], [7.841, 5.453, 20.167], [7.773, 10.341, 16.816], [9.24, 3.815, 21.481], [7.219, 8.208, 14.519], [9.478, 1.216, 22.005], [9.315, 3.877, 16.686], [0.943, 4.368, 16.558], [9.612, 1.933, 15.964], [2.978, 10.226, 18.226], [5.934, 3.141, 18.299], [10.675, 8.261, 18.393], [2.397, 10.539, 15.582], [10.12, 4.098, 18.591], [9.12, 9.044, 21.725], [2.89, 5.625, 20.524], [3.18, 5.652, 15.449], [7.562, 3.247, 17.633], [5.129, 4.507, 17.758], [5.548, 8.87, 15.404], [8.735, 5.486, 15.715], [9.445, 10.661, 16.276], [3.942, 7.024, 20.242], [5.116, 1.736, 17.593], [0.846, 6.811, 19.903], [2.496, 2.255, 17.032], [1.572, 7.238, 17.283], [2.648, 5.022, 18.804], [3.357, 11.205, 16.79]]}, "run_times": ["melt and quench of 2 cells with the learned potential PET-MAD, 64 runs (173 atoms): 3,276 to 6,754 s each on 4 vCPUs (AMD EPYC).", "r²SCAN relaxation, 128 runs (173 atoms): 110 to 1,056 s each on 16 vCPUs (AMD EPYC, Intel Xeon).", "HSE06 single point, 4 runs (173 atoms): 512 to 878 s each on 16 vCPUs (AMD EPYC, Intel Xeon)."]}